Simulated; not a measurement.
{"formula": "CaMgS2", "space_group": "P4/mmm", "property": "elastic stiffness", "method": {"name": "r²SCAN, from the stresses under strains of about 1% with the atoms relaxed, at 0 K", "program": "dft", "known_error": "In our tests of r²SCAN on semiconductors and insulators without moments, the bulk modulus was typically 6% from the measured one (167 crystals), and the shear modulus 4%, mostly too high (57)."}, "notes": ["The constants are the independent ones, in Voigt's notation, with x along a and y in the plane of a and b.", "The first three moduli are a polycrystal's, as Hill's means of Reuss's and Voigt's bounds, and they give the sound speeds and the Debye temperature. The hydrostatic bulk modulus is a single crystal's, in the limit of zero pressure. The minimum conductivity is Cahill's estimate of what vibrations alone would carry in the same solid fully disordered, at high temperature, and isn't the crystal's.", "An elastically stable crystal can still have unstable vibrations.", "The remaining notes are on the crystal's structure and ground state.", "The gap in r²SCAN is typically 20 to 30% too narrow, by our tests."], "caution": "The crystal's structure or ground state is in some doubt; see the notes after the results.", "structure": {"cell": {"a": 3.877, "c": 5.48}, "sites": [["Ca", "1a", 0, 0, 0], ["Mg", "1d", 0.5, 0.5, 0.5], ["S", "1b", 0, 0, 0.5], ["S", "1c", 0.5, 0.5, 0]], "relaxed_in": "r²SCAN", "starting_structure": "a calculated one from the Open Quantum Materials Database"}, "values": {"bulk_modulus_GPa": 68.3, "shear_modulus_GPa": 47.6, "young_modulus_GPa": 116, "poisson_ratio": 0.22, "elastically_stable": true, "elastic_constants_GPa": {"C11": 130, "C12": 42.8, "C13": 31.5, "C33": 143, "C44": 42.6, "C66": 55.5}, "density_g_per_cm3": 2.59, "hydrostatic_bulk_modulus_GPa": 68.3, "bulk_modulus_bounds_GPa": [68.3, 68.3], "shear_modulus_bounds_GPa": [47.2, 48.0], "universal_anisotropy_index": 0.08, "bulk_over_shear_modulus": 1.43, "young_moduli_along_x_y_z_GPa": [113, 113, 131], "linear_compressibilities_along_x_y_z_per_TPa": [4.9, 4.9, 4.84], "longitudinal_sound_speed_km_per_s": 7.13, "transverse_sound_speed_km_per_s": 4.29, "mean_sound_speed_km_per_s": 4.74, "debye_temperature_K": 515, "minimum_lattice_thermal_conductivity_W_per_m_K": 1.2}, "ground_state": {"method": "r²SCAN", "program": "dft", "energy_above_hull_meV_per_atom": 80, "magnetic_order": "none"}, "notes_on_the_results": {"notes": ["The remaining notes are on the crystal's structure and ground state.", "Another structure of this formula, one from the Materials Project in space group R-3m, lies 51 meV per atom below the crystal."]}, "run_times": {"this_property": ["r²SCAN relaxation in a fixed cell for the elastic constants, 4 runs (4 atoms, 216 k-points, 1 step): 7 to 10 s each on 4 vCPUs (Intel Xeon), summing to 31 s."]}}